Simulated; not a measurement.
{"material": "amorphous SiO₂/largely crystalline HfO₂ with an oxide layer of 75% Sn and 25% Al", "family": "dipole layers between amorphous silica and largely crystalline hafnia", "design": {"dopant": "Sn", "codopant": "Al", "share": 25}, "added_cations_1e14_per_cm2": {"Al": 1.81, "Sn": 5.44}, "method": "Learned potentials made this structure. NEP89 quenched the two films, and PET-MAD relaxed them, and then, with every mass set to 25 u, melted the middle of the stack at 5000 K, held it at 3200 K for 4.5 ps, cooled it to 1400 K in 9 ps and then to 100 K, and relaxed it. r²SCAN at 500 eV (PAW, Γ point, dipole correction) then relaxed it for up to 12 steps, towards 0.12 eV/Å. Atoms tagged 0 stayed where the potentials put them, and those tagged 2 moved as one body. The undoped stacks' and crystalline oxides' values were calculated beforehand in the DFT code, with the same PAW files. A threshold shift is the vacuum step of a blank, which is the same stack with a layer of HfO₂, less this stack's.", "check_against_measurements": "This method missed its check: for six elements, differences between mean shifts were 0.32 V off, where 0.25 was allowed and predicting no change gives 0.44. That supports a large change's direction, and not its size. The other quantities are unchecked. Measured with Al alone, in other stacks: +40 mV for each 10¹⁴/cm² (Suarez-Segovia et al., IEEE Electron Device Letters), and +0.12 V for 0.56 nm of its oxide (Zheng et al., IEEE Transactions on Electron Devices, 2022). No measured shift was compared for Sn.", "limits": "There is no silicon channel, gate metal or fixed charge, and the layer was put at the interface by hand. The potentials have no explicit long-range electrostatics. PET-MAD's energies favour large dipoles more than r²SCAN's do, so it probably exaggerates differences between layers. The slab's free faces can set its gap. The melt's height is fixed by an assumed volume for each oxide, which the added thickness mostly repeats.", "note": "This is one small glass. Its step scatters from glass to glass by 0.6 to 1.2 V, depending on the layer, so only the mean of many is a prediction. A state's shares are as the DFT code divides it among the atoms, and another division would give other shares.", "zero_of_the_shifts": "The blank only adds HfO₂ to HfO₂, which should shift nothing, yet its vacuum step lies 0.26 ± 0.05 V from that of the stack with no layer, for an unknown cause. So the zero of these shifts is unsure by about that much, and those from the blank were mostly more negative than the measured ones.", "threshold_shift_of_all_cells_V": {"mean": 0.015, "standard_error": 0.067, "cells": 117, "mean_from_the_stack_with_no_layer": 0.282}, "r2SCAN": {"vacuum_step_hafnia_less_silica_eV": -0.716, "slab_gap_eV": 2.664, "highest_filled_state_shares": {"O": 0.95, "Si": 0.0, "Hf": 0.04, "Al": 0.0, "Sn": 0.0}, "lowest_empty_state_shares": {"O": 0.59, "Si": 0.02, "Hf": 0.03, "Al": 0.0, "Sn": 0.36}, "threshold_shift_V": -0.574, "largest_force_left_eV_per_angstrom": 0.276, "dopants": {"Al": {"effective_coordination_number": 4.18, "oxygen_bond_angstrom": 1.805, "share_of_its_oxygens_on_Si": 0.44, "share_of_its_oxygens_on_Hf": 0.44}, "Sn": {"effective_coordination_number": 4.49, "oxygen_bond_angstrom": 2.004, "share_of_its_oxygens_on_Si": 0.14, "share_of_its_oxygens_on_Hf": 0.62}}, "Si_O_Si_bridges": 45, "oxygens_on_one_Si": 6, "O_O_bonds": 0}, "structure_from_the_learned_potentials": {"cell_angstrom": [10.5, 10.5, 29.0], "elements": "O O O Si O Si Si Si Si O O O Si O O Si O O Si O Si O O Si O Si O Si O Si O O O O O Si O O Si O Si O O O O O O Si O O O O O O O Si O Si Si Si Si O Si O O O O O Si O O O O Hf O Hf Hf O O O O O O O O O Hf Hf O O O Hf O Hf O O O O Hf O Hf O O O Hf O Hf Hf O O O O Hf Hf Hf O Hf Hf O Hf O O O Hf Hf Hf O O O Hf O Hf O O O O O O O O Hf O O O Al Sn O O O O O Sn O O O Sn O Al Sn Sn O O O O Sn O O", "tags": "10100111100101111100001100001000111111010101001000010001111010110101010022122122122221112121112222212211211121221221111211112212122111212111122211111111111111111111111", "positions_angstrom": [[2.86, 5.309, 10.272], [8.64, 5.703, 7.498], [2.134, 9.777, 9.07], [5.654, 4.928, 6.688], [6.681, 10.021, 8.798], [6.156, 1.048, 9.085], [0.136, 3.597, 11.584], [2.955, 6.512, 11.393], [1.646, 4.832, 9.231], [6.353, 4.644, 8.135], [8.553, 8.902, 7.38], [1.242, 2.558, 12.172], [1.719, 0.686, 8.479], [9.312, 8.248, 11.779], [7.672, 6.18, 12.013], [9.356, 9.909, 11.498], [4.896, 1.102, 10.125], [0.313, 0.031, 11.8], [2.967, 1.622, 5.91], [2.766, 3.223, 5.599], [8.082, 9.222, 8.877], [2.188, 3.916, 7.968], [7.998, 7.687, 9.545], [1.408, 1.149, 11.384], [8.873, 7.211, 5.351], [7.969, 4.474, 8.345], [9.904, 9.843, 5.339], [2.728, 4.519, 6.552], [9.353, 2.618, 11.394], [0.227, 0.651, 5.88], [0.451, 7.987, 6.72], [4.494, 1.259, 5.416], [6.949, 3.322, 12.014], [9.08, 10.034, 9.879], [8.212, 4.371, 9.911], [2.887, 8.413, 9.285], [1.367, 1.529, 9.798], [6.679, 8.493, 11.43], [8.563, 2.838, 5.957], [2.862, 0.557, 11.743], [8.208, 5.837, 5.927], [7.321, 1.899, 9.808], [2.876, 1.287, 7.504], [5.435, 4.885, 13.395], [8.455, 3.114, 7.571], [5.592, 3.574, 5.823], [2.371, 6.124, 12.844], [9.53, 8.482, 6.166], [0.432, 0.506, 7.496], [6.58, 5.996, 5.88], [1.726, 0.815, 5.218], [2.192, 7.71, 10.582], [4.114, 5.325, 6.814], [0.811, 6.047, 8.507], [7.326, 1.817, 5.542], [7.973, 7.484, 11.164], [4.732, 2.233, 12.599], [4.408, 0.971, 11.671], [5.08, 8.577, 11.255], [1.43, 6.865, 7.255], [5.852, 3.31, 13.202], [1.761, 5.754, 6.104], [7.915, 3.027, 10.802], [0.566, 4.068, 10.103], [8.563, 4.352, 5.271], [4.409, 7.212, 11.825], [5.712, 1.647, 7.655], [4.43, 8.737, 9.778], [5.797, 2.002, 6.084], [1.26, 5.843, 15.199], [2.737, 7.598, 7.885], [9.898, 2.016, 5.576], [8.14, 3.0, 21.969], [9.614, 9.999, 23.353], [1.544, 8.147, 20.051], [9.616, 2.999, 23.354], [1.776, 8.249, 22.25], [6.764, 8.395, 20.034], [0.41, 4.747, 23.721], [2.89, 6.499, 21.966], [7.695, 1.604, 16.855], [5.61, 6.501, 21.772], [8.468, 1.25, 23.782], [3.217, 4.749, 23.78], [8.138, 6.502, 21.97], [10.31, 4.022, 16.605], [5.715, 3.143, 19.532], [2.846, 8.137, 18.389], [0.409, 8.25, 23.724], [4.187, 1.352, 19.289], [5.609, 9.999, 21.772], [5.27, 10.179, 19.667], [9.802, 4.508, 19.364], [8.096, 8.046, 18.542], [0.363, 2.998, 21.766], [5.658, 1.249, 23.729], [2.892, 2.999, 21.965], [8.469, 8.251, 23.782], [4.363, 2.998, 23.356], [2.229, 8.031, 16.372], [7.027, 1.25, 22.257], [3.216, 1.25, 23.779], [3.506, 5.057, 16.059], [6.77, 4.697, 20.22], [7.028, 4.75, 22.256], [7.154, 8.965, 16.978], [5.402, 6.561, 19.697], [0.309, 9.815, 19.6], [0.36, 9.998, 21.767], [1.292, 8.146, 13.83], [0.361, 6.5, 21.767], [8.47, 4.752, 23.781], [3.109, 6.938, 14.831], [7.025, 8.251, 22.259], [1.779, 4.748, 22.25], [6.782, 6.445, 18.213], [0.194, 6.301, 19.607], [3.09, 1.07, 17.46], [4.541, 4.774, 19.077], [4.36, 9.999, 23.357], [9.297, 9.904, 18.221], [4.217, 8.378, 19.963], [9.462, 6.738, 17.729], [5.328, 5.366, 16.996], [1.778, 1.25, 22.25], [9.614, 6.5, 23.353], [9.799, 9.641, 15.249], [5.658, 4.748, 23.726], [6.556, 10.471, 14.851], [4.361, 6.498, 23.356], [5.613, 2.998, 21.772], [5.373, 9.038, 15.752], [9.569, 8.034, 19.929], [6.692, 8.196, 14.033], [3.216, 8.249, 23.778], [4.353, 6.925, 17.91], [0.409, 1.25, 23.721], [1.811, 9.955, 18.25], [6.64, 1.209, 20.069], [0.99, 1.213, 20.076], [0.713, 3.189, 19.627], [2.888, 10.0, 21.966], [8.138, 10.0, 21.969], [5.657, 8.249, 23.731], [6.85, 9.77, 13.24], [0.298, 6.425, 13.551], [10.324, 4.867, 12.491], [5.974, 3.434, 17.488], [1.982, 2.958, 17.93], [9.014, 6.372, 14.498], [1.69, 4.766, 20.228], [1.28, 9.478, 15.324], [5.129, 6.892, 15.446], [1.943, 0.695, 15.828], [8.179, 0.012, 12.408], [1.705, 4.7, 16.852], [5.118, 10.02, 12.193], [6.181, 2.167, 16.175], [8.439, 10.428, 16.384], [6.864, 6.226, 13.92], [3.775, 8.879, 14.598], [7.122, 5.291, 15.776], [4.414, 9.658, 17.651], [1.624, 6.263, 18.164], [9.029, 5.449, 16.315], [6.407, 2.792, 14.582], [4.606, 1.428, 16.342]]}, "structure_after_r2SCAN": {"cell_angstrom": [10.5, 10.5, 29.0], "elements": "O O O Si O Si Si Si Si O O O Si O O Si O O Si O Si O O Si O Si O Si O Si O O O O O Si O O Si O Si O O O O O O Si O O O O O O O Si O Si Si Si Si O Si O O O O O Si O O O O Hf O Hf Hf O O O O O O O O O Hf Hf O O O Hf O Hf O O O O Hf O Hf O O O Hf O Hf Hf O O O O Hf Hf Hf O Hf Hf O Hf O O O Hf Hf Hf O O O Hf O Hf O O O O O O O O Hf O O O Al Sn O O O O O Sn O O O Sn O Al Sn Sn O O O O Sn O O", "tags": "10100111100101111100001100001000111111010101001000010001111010110101010022122122122221112121112222212211211121221221111211112212122111212111122211111111111111111111111", "positions_angstrom": [[2.928, 5.311, 10.161], [8.64, 5.703, 7.498], [2.113, 9.769, 9.067], [5.654, 4.928, 6.688], [6.681, 10.021, 8.798], [6.078, 1.005, 9.068], [0.063, 3.531, 11.53], [2.962, 6.458, 11.335], [1.662, 4.836, 9.218], [6.353, 4.644, 8.135], [8.553, 8.902, 7.38], [1.151, 2.51, 12.181], [1.719, 0.686, 8.479], [9.2, 8.187, 11.763], [7.466, 6.192, 11.988], [9.298, 9.852, 11.509], [4.718, 0.926, 9.953], [0.249, -0.029, 11.83], [2.967, 1.622, 5.91], [2.766, 3.223, 5.599], [8.082, 9.222, 8.877], [2.188, 3.916, 7.968], [7.924, 7.681, 9.519], [1.315, 1.105, 11.385], [8.873, 7.211, 5.351], [7.969, 4.474, 8.345], [9.904, 9.843, 5.339], [2.728, 4.519, 6.552], [9.34, 2.503, 11.218], [0.227, 0.651, 5.88], [0.451, 7.987, 6.72], [4.494, 1.259, 5.416], [7.043, 3.206, 12.171], [9.08, 10.006, 9.884], [8.145, 4.336, 9.925], [2.864, 8.403, 9.278], [1.314, 1.507, 9.8], [6.626, 8.551, 11.401], [8.563, 2.838, 5.957], [2.754, 0.473, 11.718], [8.208, 5.837, 5.927], [7.133, 1.894, 9.887], [2.876, 1.287, 7.504], [5.222, 4.807, 13.058], [8.455, 3.114, 7.571], [5.592, 3.574, 5.823], [2.349, 5.97, 12.714], [9.53, 8.482, 6.166], [0.432, 0.506, 7.496], [6.58, 5.996, 5.88], [1.726, 0.815, 5.218], [2.188, 7.686, 10.568], [4.114, 5.325, 6.814], [0.811, 6.047, 8.507], [7.326, 1.817, 5.542], [7.855, 7.459, 11.13], [4.608, 2.287, 12.187], [4.275, 0.901, 11.507], [5.022, 8.557, 11.211], [1.43, 6.865, 7.255], [5.646, 3.25, 13.016], [1.761, 5.754, 6.104], [7.857, 2.987, 10.823], [0.601, 4.091, 10.123], [8.563, 4.352, 5.271], [4.413, 7.168, 11.757], [5.712, 1.647, 7.655], [4.415, 8.704, 9.726], [5.797, 2.002, 6.084], [0.954, 5.544, 14.914], [2.737, 7.598, 7.885], [9.898, 2.016, 5.576], [7.56, 2.503, 21.661], [9.034, 9.502, 23.045], [1.018, 7.664, 19.718], [9.035, 2.502, 23.045], [1.196, 7.752, 21.942], [6.238, 7.954, 19.724], [-0.171, 4.25, 23.413], [2.309, 6.002, 21.658], [7.487, 1.423, 16.608], [5.03, 6.004, 21.464], [7.888, 0.753, 23.474], [2.637, 4.252, 23.472], [7.558, 6.005, 21.661], [9.964, 3.592, 16.091], [5.191, 2.629, 19.232], [2.372, 7.644, 18.092], [-0.171, 7.753, 23.416], [3.706, 0.898, 19.014], [5.029, 9.502, 21.464], [4.792, 9.639, 19.398], [9.325, 4.014, 18.851], [7.595, 7.625, 18.253], [-0.217, 2.501, 21.457], [5.077, 0.752, 23.42], [2.311, 2.502, 21.657], [7.889, 7.754, 23.474], [3.783, 2.501, 23.048], [1.788, 7.698, 16.096], [6.446, 0.754, 21.949], [2.636, 0.753, 23.471], [3.122, 4.588, 15.717], [6.231, 4.209, 19.908], [6.448, 4.253, 21.947], [6.663, 8.778, 16.813], [4.886, 6.04, 19.375], [-0.154, 9.352, 19.322], [-0.22, 9.501, 21.458], [0.91, 7.937, 13.534], [-0.219, 6.003, 21.459], [7.89, 4.255, 23.473], [2.827, 6.61, 14.62], [6.444, 7.754, 21.951], [1.198, 4.251, 21.942], [6.303, 6.011, 17.921], [-0.318, 5.837, 19.272], [2.671, 0.592, 17.237], [4.042, 4.271, 18.739], [3.78, 9.502, 23.048], [8.85, 9.489, 17.992], [3.7, 7.846, 19.693], [8.978, 6.311, 17.466], [4.908, 4.859, 16.677], [1.197, 0.753, 21.941], [9.034, 6.003, 23.045], [9.481, 9.364, 15.103], [5.078, 4.252, 23.418], [6.406, 10.46, 14.708], [3.781, 6.001, 23.048], [5.032, 2.502, 21.463], [4.953, 9.081, 15.56], [9.041, 7.574, 19.638], [6.362, 8.165, 13.961], [2.636, 7.752, 23.47], [3.837, 6.401, 17.592], [-0.172, 0.753, 23.413], [1.38, 9.57, 17.956], [6.134, 0.692, 19.766], [0.515, 0.74, 19.784], [0.213, 2.705, 19.28], [2.308, 9.503, 21.658], [7.557, 9.503, 21.661], [5.076, 7.752, 23.423], [6.74, 9.692, 13.131], [-0.185, 6.317, 13.5], [10.054, 4.756, 12.407], [5.428, 2.875, 17.188], [1.537, 2.505, 17.618], [8.584, 6.186, 14.493], [1.122, 4.294, 19.911], [0.958, 9.192, 15.071], [4.833, 6.514, 15.186], [1.661, 0.414, 15.502], [8.119, -0.037, 12.406], [1.318, 4.276, 16.504], [5.01, 10.008, 12.128], [5.879, 1.67, 15.868], [8.094, 10.15, 16.217], [6.473, 6.166, 13.849], [3.428, 8.593, 14.406], [6.729, 4.843, 15.527], [3.901, 9.156, 17.464], [1.132, 5.806, 17.835], [8.58, 4.93, 16.141], [5.763, 2.633, 14.454], [4.426, 0.593, 16.104]]}, "run_times": ["melt and quench of 2 cells with the learned potential PET-MAD, 64 runs (167 atoms): 3,048 to 6,376 s each on 4 vCPUs (AMD EPYC, Intel Xeon).", "r²SCAN relaxation, 128 runs (167 atoms): 121 to 1,069 s each on 16 vCPUs (AMD EPYC, Intel Xeon).", "HSE06 single point, 2 runs (167 atoms): 649 to 962 s each on 16 vCPUs (Intel Xeon)."]}